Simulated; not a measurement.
{"formula": "CaIn2O4", "space_group": "Fd-3m", "property": "Seebeck coefficient against doping and temperature", "of": {"carriers": "electrons"}, "method": {"name": "Boltzmann equation at a constant relaxation time, on r²SCAN's bands with spin–orbit coupling", "program": "The DFT code and BoltzTraP2 26.3.1"}, "notes": ["BoltzTraP2 interpolated the bands from 43 k-points that symmetry leaves distinct, and misses further points near the edges by about 3 meV.", "Each mass is that of one parabolic band with as many electrons and the same conductivity or Seebeck coefficient.", "While one sign of carrier conducts, the coefficient depends on how the relaxation time changes with energy, and not on its length. The second set of values has scattering in proportion to the density of states, which in doped crystals missed measurements by more, nearly always falling short, and sometimes had the wrong sign.", "The highest power factor is sought among the dopings of 10¹⁷ to 10²¹ per cm³ that give the coefficient the carriers' own sign, and leave the Fermi level within 0.5 eV of the gap.", "Doping only moves the Fermi level in the static crystal's bands, which is crude at 10²¹ per cm³. Phonon drag and polarons are left out, and whether the crystal can be so doped or so heated isn't calculated.", "The remaining notes are on the crystal's structure and ground state.", "The gap in r²SCAN is typically 20 to 30% too narrow, by our tests."], "caution": "Some of these results are doubtful; see the notes after them.", "structure": {"origin_choice": 2, "cell": {"a": 9.28}, "sites": [["Ca", "8a", 0.125, 0.125, 0.125], ["In", "16d", 0.5, 0.5, 0.5], ["O", "32e", 0.264, 0.264, 0.264]], "relaxed_in": "r²SCAN", "starting_structure": "a calculated one from the Materials Project"}, "values": {"net_doping_per_cm3": [1e+18, 1e+19, 1e+20, 1e+21], "seebeck_coefficient_microvolt_per_K": {"300 K": [-347, -163, -45, null], "600 K": [-437, -244, -87, null], "900 K": [-490, -295, -123, null]}, "seebeck_coefficient_with_scattering_by_density_of_states_microvolt_per_K": {"300 K": [-298, -124, -27, null], "600 K": [-388, -198, -55, null], "900 K": [-440, -246, -83, null]}, "conductivity_over_relaxation_time_1e18_per_ohm_m_s": {"300 K": [0.087, 0.86, 8.0, null], "600 K": [0.084, 0.84, 7.9, null], "900 K": [0.082, 0.81, 7.7, null]}, "fermi_level_above_the_conduction_band_bottom_eV": {"300 K": [-0.04, 0.04, 0.23, null], "600 K": [-0.13, 0.0, 0.22, null], "900 K": [-0.25, -0.06, 0.21, null]}, "conductivity_mass_in_electron_masses": {"300 K": [0.32, 0.33, 0.35, null], "600 K": [0.33, 0.34, 0.36, null], "900 K": [0.35, 0.35, 0.36, null]}, "seebeck_mass_in_electron_masses": {"300 K": [0.32, 0.32, 0.33, null], "600 K": [0.32, 0.32, 0.33, null], "900 K": [0.33, 0.33, 0.33, null]}, "highest_power_factor_over_relaxation_time_1e10_W_per_m_K2_s": {"300 K": 2.3, "600 K": 6.5, "900 K": 12}, "doping_at_that_power_factor_per_cm3": {"300 K": 2e+19, "600 K": 4e+19, "900 K": 8e+19}, "seebeck_coefficient_at_that_power_factor_microvolt_per_K": {"300 K": -131, "600 K": -133, "900 K": -135}, "gap_of_these_bands_eV": 2.64}, "ground_state": {"method": "r²SCAN", "program": "dft", "energy_above_hull_meV_per_atom": 16, "magnetic_order": "none"}, "notes_on_the_results": {"notes": ["The bands have a gap of 2.64 eV, against a gap of 2.64 eV without spin–orbit coupling.", "Within 0.3 eV of their bottom, the conduction bands have minima at Γ (one valley).", "A null Seebeck coefficient at one doping is where the Fermi level would lie over 0.5 eV beyond the gap, which wasn't calculated.", "The remaining notes are on the crystal's structure and ground state.", "The crystal lies 16 meV per atom above another structure of this formula, one built by analogy with a form of SrIn₂O₄, in space group Pnma."], "on_the_method": {"known_error": "In our only tests with gaps over 1 eV in r²SCAN, on three oxides and TiCoSb, whose gaps reach 2.2 eV, it fell short of all 14 measured coefficients, typically by a third."}}, "run_times": {"this_property": ["r²SCAN+SOC single point with band energies, 3 runs (14 atoms, 4×4×4 k-mesh): from 8 s (bands at 10 k-points) to 19 s (bands at 45 k-points) on 16 vCPUs (AMD EPYC), summing to 39 s.", "BoltzTraP2, band interpolation and Boltzmann transport (14 atoms, 13 bands, 43 irreducible k-points): 7 s on 4 vCPUs (Intel Xeon).", "BoltzTraP2, band interpolation and search for valleys (14 atoms, 13 bands, 43 irreducible k-points): 3 s on 4 vCPUs (Intel Xeon).", "Together these used 11 vCPU-minutes."]}}